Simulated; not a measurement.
{"formula": "FeIr3Al2", "space_group": "P4/mmm", "property": "Mössbauer parameters", "of": {"nucleus": "193Ir"}, "method": {"name": "r²SCAN", "program": "dft", "known_error": "These runs use the DFT code's usual PAW data, as the ground state did."}, "notes": ["The hyperfine field rests on the calculated magnetic order, leaves out its orbital and dipolar parts, which can be as large, and isn't given as a value. It has hardly been tested at this nucleus, and may be several times off.", "Spin–orbit coupling is left out, which can move the gradients at and beside Ir. In our tests it moved some heavy elements' by next to nothing, and Bi's in Bi₂Se₃ by over half.", "The gradients are those of the magnetic state, whose order, uneven filling of the orbitals or slight distortion can give a site a gradient or an asymmetry that the structure's symmetry forbids.", "The remaining notes are on the crystal's structure and ground state.", "r²SCAN puts the magnetic metals Cr, Fe and Co too low in energy beside many of their compounds, so one that has been made can seem unstable, most of all where that element is among its competing phases.", "r²SCAN can give a metal moments that are too large, or that the real one lacks, and can choose the wrong order."], "structure": {"cell": {"a": 2.99, "c": 9.036}, "sites": [["Fe", "1a", 0, 0, 0], ["Ir", "1d", 0.5, 0.5, 0.5], ["Ir", "2h", 0.5, 0.5, 0.1698], ["Al", "2g", 0, 0, 0.3325]], "relaxed_in": "r²SCAN", "starting_structure": "a calculated one from the Alexandria database"}, "values": {"sites": {"Ir1": {"isomer_shift_mm_per_s": -0.51, "quadrupole_splitting_mm_per_s": -0.16, "Vzz_1e21_V_per_m2": -1.07, "asymmetry": 0, "Vzz_axis": "along c", "contact_hyperfine_field_T": null}, "Ir2": {"isomer_shift_mm_per_s": -0.31, "quadrupole_splitting_mm_per_s": 0.28, "Vzz_1e21_V_per_m2": 1.82, "asymmetry": 0, "Vzz_axis": "along c", "contact_hyperfine_field_T": null}}, "mean_isomer_shift_mm_per_s": -0.38}, "ground_state": {"method": "r²SCAN", "program": "dft", "energy_above_hull_meV_per_atom": 15, "magnetic_order": "ferromagnetic"}, "notes_on_the_results": {"notes": ["The parameters are for atoms at rest. Velocities are for the γ ray of 73 keV. The splitting has the sign of eQVzz, for the ground level's tabulated quadrupole moment Q of +751 mb (Stone, IAEA, INDC(NDS)-0833, 2021). A site's number counts its element's sites in the structure's order.", "At Ir1 the calculation gives a contact hyperfine field of +12.6 T, counted as positive along the crystal's net spin moment.", "At Ir2 the calculation gives a contact hyperfine field of −90.6 T, counted as positive along the crystal's net spin moment.", "By Löwdin's projections in the DFT code, Ir1's d orbitals hold 8.20 electrons, and dxy + dx²−y² − (dxz + dyz)/2 − dz² is 0.00, with z along the axis of Vzz; Ir2's d orbitals hold 8.18 electrons, and dxy + dx²−y² − (dxz + dyz)/2 − dz² is 0.00, with z along the axis of Vzz. These counts move charge from anions to cations, so they compare only between sites with like neighbours, and to about 0.03 electron. A positive imbalance makes Vzz more positive, but uneven p orbitals, which aren't counted, often outweigh it.", "The isomer shift is against Ir metal, from the density at the nucleus by a straight line that is fitted to the measured shifts of 7 sites. So few sites make the known error itself unsure, and five of them are complex ions, which we calculated in salts of our own choice."]}, "run_times": {"this_property": ["r²SCAN single point with electric field gradients (6 atoms, 4,704 k-points, spin-polarised): 3.7 min on 4 vCPUs (Intel Xeon).", "r²SCAN single point with electric field gradients on a coarser k-mesh as a check (6 atoms, 2,250 k-points, spin-polarised): 75 s on 4 vCPUs (Intel Xeon).", "r²SCAN single point (6 atoms, 1,152 k-points, spin-polarised): 61 s on 4 vCPUs (Intel Xeon).", "Together these used 24 vCPU-minutes."]}}